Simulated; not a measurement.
{"property": "adsorption energy", "adsorbate": "HCl", "adsorbate_name": "hydrogen chloride", "adsorbate_formula": "HCl", "surface": "bare Au(111)", "series": ["Adsorption of the hydrides of Si, P, S and Cl on bare Au(111), changing the element", "Adsorption of HCl on the close-packed faces of bare metals, changing the metal"], "definition": "The energy of the slab with one adsorbate, less those of the relaxed clean slab and the free adsorbate, so that a negative one means binding. It has no zero-point, thermal or spin–orbit term.", "method": "Plane-wave PAW DFT, with a dipole correction and Gaussian smearing of 0.2 eV, extrapolated to none. r²SCAN+rVV10 relaxed the slabs at a cutoff of 570 eV with a shifted 2×2 mesh, and their energies are single points with a shifted 4×4 mesh. rev-vdW-DF2 and vdW-DF2 each relaxed the lowest structure and its references again, with no search of its own (so a looser form may be lower in it) and with the slab scaled to its own lattice, at 510 eV (570 for vdW-DF2). The free adsorbate is in a box, at Γ with 0.01 eV of smearing. The DFT code's cutoffs are the middle of a smooth edge, and its single points have its search for lower electronic states. The slab's runs have no spin.", "slab": "The slab was cut from the bulk crystal, with 4 atomic layers. The lowest 2 are held at the bulk's places. Its cell has 64 Au, and one adsorbate on one side, which is 0.86 per nm².", "search": "The learned potential PET-MAD with D3 and another learned potential proposed poses from 208 starts and 24 further moves. DFT took a few steps in 10 trials, and went on to relax 4. The search was for the whole molecule, and didn't look for its reactions, whose products may lie much lower. Starts were put in contact, so a barrier may lie between the gas and a structure here.", "known_errors": "Against 16 measured energies of NH₃ and small organic molecules on Cu, Ag, Au and Pt, r²SCAN+rVV10 failed our check. It missed them by 0.22 eV on average (31% of their mean), always binding too strongly, and changes between like cases by 0.22 eV (42%). The other methods' errors in the energies were 11% in rev-vdW-DF2, 34% in vdW-DF2 and 55% in RPBE (4 cases). None of those adsorbates had Cl. Against the RPA on its own structures, on Cu, Ru, Mo and TiN, r²SCAN+rVV10 bound molecules more strongly by 0.42 eV on average (44%, in 38 cases), and atoms and radicals by 0.45 eV (12%, in 17). rev-vdW-DF2 did so by 21% and 13%. In 70 random cases, two searches that were at least as thorough as this one differed by over 0.05 eV in five (by up to 1.2 eV, or about 50%), and in a sixth only one of them found a minimum with the molecule whole. So a lower structure is missed in a few per cent or more. In 25 cases, 1.3 to 2 times the area moved the energy by 0.02 eV on average (1%), and 0.19 at most. On ten metallic faces two more held layers moved CO's and O's energies by 0.06 eV on average (2%), and by 0.13 at most.", "notes": ["The slab lacks the real face's herringbone reconstruction."], "adsorption_energy_eV": {"r²SCAN+rVV10": -0.26, "rev-vdW-DF2": -0.19, "vdW-DF2": -0.18}, "agreement": "The 3 functionals agree on the sign. They span 0.08 eV, or 31% of r²SCAN+rVV10's value.", "in_r²SCAN+rVV10": {"geometry": {"about": "A bond here is a distance within 0.4 Å of the sum of two covalent radii, or 0.3 Å with H.", "binding": "No atom of it is within bonding distance of the surface, and it has no ordinary hydrogen bond.", "pair_that_comes_nearest_to_a_bond_ang": {"adsorbate H to surface Au": 2.53}, "height_of_its_lowest_Cl_over_the_outermost_Au_ang": 3.18, "its_most_changed_bonds_free_and_adsorbed_ang": {"Cl–H": [[1.278, 1.296]]}, "largest_move_in_the_slab_but_for_H_ang": {"Au": 0.02}, "shortest_distance_to_its_periodic_images_ang": 10.68}, "parts_of_the_energy_eV": {"straining_the_slab": 0.0, "straining_the_adsorbate": 0.01, "joining_the_two_in_those_shapes": -0.27}, "rVV10's_term_within_the_whole_eV": -0.14, "bader_charges_e": {"net_on_the_adsorbate's_atoms": -0.02}, "dipole_of_the_free_adsorbate_debye": 1.12, "work_function_clean_and_covered_eV": [5.26, 5.39], "d_band_centre_of_the_clean_site_from_the_fermi_level_eV": {"Au": -3.66}, "vibrations": {"about": "Harmonic and unscaled. The slab is fixed. Modes against the surface are rough, and those under 100 cm⁻¹ aren't listed.", "free_per_cm": [2974], "adsorbed_per_cm": [2693, 237, 132], "change_of_zero_point_energy_on_adsorption_eV": 0.01}, "structure": {"about": "In Å, from the slab's nearest atom, with z along the outward normal.", "cell_ang": [[11.597, 0.0, 0.0], [-5.799, 10.044, 0.0], [0.0, 0.0, 24.0]], "adsorbate": ["Cl -0.95 -1.76 3.18", "H -0.50 -0.91 2.31"], "nearest_atoms_of_the_slab": ["Au 0.00 0.00 0.00", "Au -1.46 -2.53 0.00", "Au 1.45 -2.52 0.00", "Au -2.90 -0.01 0.00", "Au 2.90 -0.01 0.01", "Au -1.46 2.50 0.01", "Au 1.45 2.50 0.01", "Au 0.00 -5.04 0.00", "Au -4.36 -2.52 0.00", "Au 0.02 -1.70 -2.38"]}}, "as_the_other_functionals_relaxed_it": {"rev-vdW-DF2": {"lattice_longer_by_percent": 0.8, "distance_from_its_H_to_Au_ang": 2.46}, "vdW-DF2": {"lattice_longer_by_percent": 6.2, "distance_from_its_H_to_Au_ang": 2.61}}, "orbital_levels_from_the_vacuum_eV": {"about": "An empty level within 1.2 eV of the vacuum is left out.", "r²SCAN+rVV10": {"free_adsorbate": {"highest_filled": -8.34}}}, "runs_below": "They are those on the slab with its adsorbate, and any that ran out of memory. The references' had like inputs, and are left out with their warnings. The first steps were stopped after six on purpose, which the DFT code can call a failure.", "run_times": ["relaxations with a learned potential, and not DFT (66 atoms): 11 s on one shared H100.", "search for poses with the learned potential PET-MAD-S 1.6.0 and D3 (66 atoms): 689 s on 16 vCPUs (AMD EPYC).", "r²SCAN+rVV10 first steps from several poses in the DFT code, 3 runs (66 atoms): 591 to 1,213 s each on 8 vCPUs (AMD EPYC).", "r²SCAN+rVV10 relaxation, 4 runs (66 atoms): 93 to 318 s each on 8 vCPUs (AMD EPYC).", "r²SCAN+rVV10 forces at displaced structures, for vibrations, in the DFT code (66 atoms): 667 s on 8 vCPUs (AMD EPYC).", "r²SCAN+rVV10 single point, 2 runs (66 atoms): 301 to 378 s each on 16 vCPUs (AMD EPYC).", "rev-vdW-DF2 relaxation (66 atoms): 221 s on 8 vCPUs (AMD EPYC).", "rev-vdW-DF2 single point (66 atoms): 93 s on 16 vCPUs (AMD EPYC).", "vdW-DF2 relaxation (66 atoms): 453 s on 8 vCPUs (AMD EPYC).", "vdW-DF2 single point (66 atoms): 115 s on 16 vCPUs (AMD EPYC)."]}